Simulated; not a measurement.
{"formula": "SrV2O6", "space_group": "C2/c", "property": "Bader charges", "method": {"name": "r²SCAN, with Bader's analysis of the density", "program": "our DFT code", "known_error": "In our tests on over 100 crystals, our DFT code's and VASP's mean charges of an element differed by 0.01 e in the median, and by about 0.3 e at most, in perchlorates, where our DFT code's match a calculation with all the electrons."}, "notes": ["Sites are numbered by element in the order of the structure's list, and are given only where an element's atoms differ by 0.05 e or more.", "A Bader charge is not an oxidation state: in a salt it's usually smaller, and in an alloy it also counts how the atoms share the space.", "Our own script averages the atoms' charges, and gives any maximum of the density on a bond between two like atoms of a non-metal or metalloid to those atoms.", "The remaining notes are on the crystal's structure and ground state.", "In our tests on thirteen oxides of pentavalent V, the gap in r²SCAN was from 13% narrower than the measured one to 30% wider, and more often wider."], "structure": {"cell": {"a": 10.845, "b": 10.483, "c": 5.916, "beta": 109.01}, "sites": [["Sr", "4e", 0, 0.1231, 0.25], ["V", "8f", 0.2013, 0.4263, 0.2308], ["O", "8f", 0.1366, 0.0597, 0.6651], ["O", "8f", 0.1408, 0.4942, 0.45], ["O", "8f", 0.1598, 0.2757, 0.2019]], "relaxed_in": "r²SCAN", "starting_structure": "a calculated one from the Alexandria database"}, "values": {"mean_charges_e": {"Sr": 1.7, "V": 2.28, "O": -1.04}, "charges_of_unlike_sites_e": {"O1": -1.08, "O2": -1.08, "O3": -0.98}, "mean_basin_volumes_Å3": {"Sr": 18.0, "V": 7.8, "O": 19.1}}, "ground_state": {"method": "r²SCAN", "program": "our DFT code", "energy_above_hull_meV_per_atom": 22, "magnetic_order": "none"}, "notes_on_the_results": {"notes": ["The basins leave out 7% of the cell, where the density is under 0.001 electrons per bohr³.", "The remaining notes are on the crystal's structure and ground state.", "The crystal lies 22 meV per atom above another structure of this formula, a measured one (COD 1540209) in space group Pnma."]}, "run_times": {"this_property": ["Our DFT code, r²SCAN single point with Bader charges (18 atoms, 120 k-points): 11 s on 16 vCPUs (AMD EPYC)."]}}